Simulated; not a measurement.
{"formula": "BaWO4", "space_group": "P2_1/m", "property": "relaxed structure and formation energy", "method": {"name": "r²SCAN", "program": "dft", "known_error": "On oxides and halides in our tests, it missed measured formation enthalpies by 0.07 eV per atom and volumes by 1% on average. Its competing phases and elements may have used any of our builds. Put on one zero, their energies agreed within 0.13 meV per atom in nine of ten, but about one magnetic run in fifty ended in another state."}, "notes": ["The values with spin–orbit coupling rest on a further run, with no atom moved. All the others leave it out.", "The hull is built from a list of measured and predicted phases of these elements, in the same method. Most of those were relaxed by a learned potential and then loosely by DFT, which in a few left the potential's cell as it was.", "In our tests the cohesive energies of 22 transition metals missed by 0.4 eV per atom on average, and a compound carries its elements' errors in proportion.", "A label such as O1 counts that element's sites, in the structure's order.", "The formation energy is relative to bcc Ba, bcc W and O₂ molecules.", "The gap in r²SCAN is typically 20 to 30% too narrow, by our tests."], "caution": "Some of these results are doubtful; see the notes after them.", "structure": {"cell": {"a": 4.336, "b": 5.689, "c": 7.541, "beta": 105.26}, "sites": [["Ba", "2e", 0.3186, 0.25, 0.6908], ["W", "2e", 0.1696, 0.25, 0.1836], ["O", "2a", 0, 0, 0], ["O", "2e", 0.5718, 0.25, 0.167], ["O", "4f", 0.1888, 0.0237, 0.3563]], "relaxed_in": "r²SCAN", "before_relaxation": {"source": "a calculated one from the Materials Project", "space_group": "P2_1/m", "cell": {"a": 4.197, "b": 5.903, "c": 7.841, "beta": 104.75}, "sites": [["Ba", "2e", 0.3218, 0.25, 0.677], ["W", "2e", 0.147, 0.25, 0.1773], ["O", "2a", 0, 0, 0], ["O", "2e", 0.5808, 0.25, 0.163], ["O", "4f", 0.1834, 0.0284, 0.351]]}}, "values": {"formation_energy_eV_per_atom": -2.79, "energy_above_hull_meV_per_atom": 85, "cohesive_energy_eV_per_atom": 6.35, "band_gap_eV": 2.91, "gap_is_direct": true, "least_direct_gap_eV": 2.91, "density_g_per_cm3": 7.13, "volume_Å3_per_atom": 14.95, "magnetic_order": "none", "formation_energy_with_spin_orbit_eV_per_atom": -2.781, "band_gap_with_spin_orbit_eV": 2.83, "least_direct_gap_with_spin_orbit_eV": 2.83, "dimensions_of_bonding": 3, "is_polar": false, "nearest_neighbours_Å": {"W–O": 1.78, "Ba–O": 2.64}, "neighbours": {"Ba": "13 O at 2.64 to 3.54 Å", "W": "6 O (5 at 1.78 to 1.99 and 1 at 2.56 Å)", "O1": "2 W at 1.99 Å (180° apart) and 2 Ba at 3.33 Å", "O2": "2 W at 1.78 and 2.56 Å (173° apart) and 3 Ba (2 at 3.03 and 1 at 3.47 Å)", "O3": "1 W at 1.82 Å and 3 Ba (1 at 2.64, 1 at 2.74 and 1 at 2.76 Å)"}, "shortest_distances_of_other_pairs_Å": {"Ba–W": 3.58, "W–W": 3.97}, "lowest_mixture_of_other_formulas": [{"formula": "Ba3W2O9", "space_group": "R-3c", "share_of_atoms": 0.778, "formation_energy_eV_per_atom": -2.919, "structure_is_from": "the Materials Project"}, {"formula": "WO3", "space_group": "Pbcn", "share_of_atoms": 0.222, "formation_energy_eV_per_atom": -2.313, "structure_is_from": "the Materials Project"}], "energy_above_that_mixture_meV_per_atom": -6}, "measured": ["Measured on BaWO4 (tetragonal, I41/a): density 6.35 g/cm³.", "Measured on BaWO4 (tetragonal, I41/a): density 6.4 g/cm³.", "Measured on BaWO4 (I41/a): formation enthalpy -407.7 kcal/mol (298 K).", "Measured on BaWO4 (I41/a): formation enthalpy -402 kcal/mol (298 K).", "Measured on BaWO4 (I41/a): formation enthalpy -407 kcal/mol (298 K)."], "notes_on_the_results": {"notes": ["A learned potential took the relaxation's first steps, and DFT finished it. Its relaxation looked for no distortion of lower symmetry, except any that an order of spins or orbitals brings. A separate calculation of its harmonic phonons, in the same method, gave an imaginary mode. That may mean that the crystal would distort at 0 K. These values are for the structure as given.", "Through its 13 O, Ba shares faces with 4 Ba and 6 W, edges with 4 Ba and 1 W, and corners with 6 Ba. Through its 6 O, W shares faces with 6 Ba, an edge with 1 Ba, and corners with 4 W (W–O–W 173 to 180°).", "The crystal lies 85 meV per atom above another structure of this formula, one from the Materials Project in space group I4_1/a. That structure has a formation energy of −2.875 eV per atom and 16.9 Å³ per atom, and is listed with 12 atoms in its primitive cell. On its own mesh of k-points, that structure's gap is 5.3 eV in r²SCAN. The Materials Project or the COD lists a sample in that space group.", "No moments survive from a start with parallel spins.", "The band gap is direct, at Γ."]}, "run_times": {"relaxation_and_ground_state": ["The learned potential PET-MAD, first guess at the structure, which DFT may not use (12 atoms): 10 s on 4 vCPUs (Intel Xeon).", "r²SCAN single point, 3 runs (12 atoms): from 8 s (36 k-points) to 21 s (216 k-points) on 4 vCPUs (AMD EPYC), summing to 42 s.", "r²SCAN relaxation (12 atoms, 48 k-points, 8 steps): 19 s on 4 vCPUs (AMD EPYC).", "r²SCAN single point with band energies (12 atoms, 48 k-points, bands at 120 k-points): 7 s on 16 vCPUs (AMD EPYC).", "r²SCAN single point with band energies (12 atoms, 48 k-points, bands at 15 k-points): 13 s on 4 vCPUs (AMD EPYC).", "r²SCAN+SOC single point with band energies (12 atoms, 36 k-points, bands at 14 k-points): 10 s on 16 vCPUs (AMD EPYC).", "Together these used 10 vCPU-minutes."]}}